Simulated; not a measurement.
{"formula": "SrZn", "space_group": "Pnma", "property": "a calculation that gave no result", "of": {"calculation": "the spins' linear response", "settings": {"transition": "Curie", "functional": "r2SCAN"}}, "method": {"name": "the spins' linear response, for the crystal as relaxed in r²SCAN", "program": "dft"}, "caution": "The crystal's structure or ground state is in some doubt; see the notes after the results.", "structure": {"cell": {"a": 8.837, "b": 4.574, "c": 6.217}, "sites": [["Sr", "4c", 0.1781, 0.25, 0.1057], ["Zn", "4c", 0.024, 0.25, 0.5873]], "relaxed_in": "r²SCAN", "starting_structure": "a calculated one from the Materials Project"}, "ground_state": {"method": "r²SCAN", "program": "dft", "energy_above_hull_meV_per_atom": 0, "magnetic_order": "ferromagnetic", "kind_of_order_is_decided_in_this_method": false}, "notes_on_the_results": {"notes": ["The calculation in r²SCAN gave no ordering temperature. The response couldn't be completed, as happens where a moment dies on the finer mesh or the state is unstable, so there are no values.", "The remaining notes are on the crystal's structure and ground state.", "DFT often gives a metal weak moments that the real one lacks, so this one's may not be real."]}, "run_times": {"this_calculation": ["r²SCAN single point (8 atoms, 72 k-points, spin-polarised, light settings): 28 s on 4 vCPUs (Intel Xeon).", "r²SCAN single point with exchange couplings, stopped by an error (8 atoms, 432 k-points, spin-polarised): 8.1 min on 16 vCPUs (Intel Xeon).", "Together these used 2.2 vCPU-hours."]}}